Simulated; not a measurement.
{"formula": "Ba4Bi2O", "space_group": "I4mm", "property": "point defect", "of": {"defect": "Ba vacancy", "site": ["Ba", "4b", 0, 0.5, 0.1632]}, "method": {"name": "HSE06 supercell at one k-point, with the atoms held where r²SCAN+rVV10 left them after a search in PBEsol, and corrected for its size", "program": "VASP 6.6.1, with our DFT code for the band gap and the permittivities, and pydefect 0.10.1 for the correction", "known_error": "This sort of defect wasn't checked systematically, but donors' levels deeper than 0.1 eV were 0.3 eV from measured ones on average, and anion vacancies' 0.5 eV; it binds localised holes less deeply than our study in r²SCAN, by up to 2 eV in the widest gaps."}, "notes": ["Charges from +2 to −2 were calculated, in a supercell of 56 atoms whose images lie 10.5 Å apart. There, at one mean-value k-point, away from Γ, VASP relaxed 24 defect structures with PBEsol, and then, with r²SCAN+rVV10, the best at each charge that the defect held. A relaxation stops, often at its first step in the second functional, once it is predicted to gain under 4 meV more in the first or 8 meV in the second, and that gain is counted. One that runs out of steps may have up to 50 meV left. The size correction (after Kumagai and Oba) uses a static permittivity of 19 to 24 by axis. Of three sites it is on the one that is lowest at a charge of −2, by 0.48 and 0.52 eV in PBEsol. Its other charges were started only there, and on another site its levels may differ.", "At a charge of 0 or above, the vacancy's holes can bond the anions around it in many ways. So further starting structures brought those anions together, or moved one towards the empty site. The most promising new structures, if any, were also relaxed in r²SCAN+rVV10, and count where it finds them clearly lower. A still lower one isn't ruled out.", "A shallow level's depth isn't the hybrid's own, since the model takes its mass and permittivity from the study in r²SCAN.", "The remaining notes are on the crystal's structure and ground state.", "The ground state's two gaps alone don't show whether spin–orbit coupling has inverted the bands.", "Without spin–orbit coupling, the gap in r²SCAN+rVV10 of a compound of Pb, Bi or Po can be far wider than the real one, as it is in PbTe and Bi₂Te₃.", "With spin–orbit coupling a gap in r²SCAN+rVV10 is usually too narrow, unless the bands are inverted, so it needn't be nearer the real one than the gap without."], "caution": "Some of these results are doubtful; see the notes after them.", "structure": {"cell": {"a": 5.26, "c": 18.766}, "sites": [["Ba", "2a", 0, 0, 0], ["Ba", "2a", 0, 0, 0.3436], ["Ba", "4b", 0, 0.5, 0.1632], ["Bi", "2a", 0, 0, 0.5276], ["Bi", "2a", 0, 0, 0.8023], ["O", "2a", 0, 0, 0.144]], "relaxed_in": "r²SCAN+rVV10", "starting_structure": "a calculated one from the Materials Project"}, "values": {"host_band_gap_eV": 1.07, "stable_charges": [0, -1, -2], "further_charges_may_be_stable": true, "transition_levels": [{"charges": "0/-1", "above_valence_band_eV": null, "below_conduction_band_eV": null}, {"charges": "-1/-2", "above_valence_band_eV": 0.04, "below_conduction_band_eV": 1.03, "kind": "shallow acceptor"}]}, "ground_state": {"method": "r²SCAN+rVV10", "program": "our DFT code", "energy_above_hull_meV_per_atom": 0, "magnetic_order": "none"}, "notes_on_the_results": {"notes": ["VASP then ran HSE06 on four of the defect's structures and on the perfect cell, with the atoms held. Those are the states that were stable in r²SCAN or might become so, and the hybrid hasn't tested any other charge. The valence-band top is the perfect cell's highest level, moved by r²SCAN's step from its k-point to the true top, and the gap of 1.1 eV is HSE06's by our DFT code. These values leave out spin–orbit coupling, which narrows the ground state's gap by 0.52 eV.", "As the Fermi level rises through the gap, the defect's charge goes from 0 to −1, then −2. (0/−1) isn't settled: at a charge of 0, its hole might trap itself in so polar a crystal, and no distortion that would trap it was calculated. (−1/−2) is shallow: no deeper state of its hole was found, and a hydrogen-like model with a calculated band mass of 0.34 free-electron masses binds it by roughly 0.037 eV. It isn't known whether the defect can turn positive.", "Counting from the valence-band top, the study from r²SCAN+rVV10's energies, in the same gap, has (0/−1) not settled; (−1/−2) at 0.09 eV. That study's energy at a charge of −1 isn't plain r²SCAN's, whose self-interaction tends to spread a carrier. The trapped hole's energy is taken from its orbital, as calculated in the same structure without that carrier.", "At a charge of −2, its 2 nearest O (at first 2.65 Å away) move about 0.15 Å outwards.", "These further numbers aren't settled. By HSE06's own states, at 0, −1 and −2, (0/−1) lies 0.21 eV inside the valence band. The energy of so spread a hole depends on the cell. At its one k-point, the perfect crystal's highest filled level lies 0.37 eV below the valence-band top, and the hole gains up to 0.06 eV by exchange with itself."]}, "run_times": {"this_property": ["Our DFT code, r²SCAN single point, 2 runs (7 atoms): 6 s (36 k-points) and 18 s (147 k-points) on 4 vCPUs (Intel Xeon).", "Our DFT code, r²SCAN single point with band energies, 2 runs (7 atoms, 100 k-points): 8 s (bands at 3 k-points) and 15 s (bands at 59 k-points) on 4 vCPUs.", "Our DFT code, HSE06 single point with band energies (7 atoms, 75 k-points, bands at 1 k-point): 65 s on 16 vCPUs (AMD EPYC).", "Our DFT code, r²SCAN single point with band energies (7 atoms, 64 k-points, bands at 4 k-points): 9 s on 4 vCPUs (AMD EPYC).", "Our DFT code, r²SCAN DFPT Γ-point phonons, permittivity and Born charges with their ground state (7 atoms, 100 k-points, 600-point k-mesh for the density and further k-points of its own for the field's response): 52 s on 16 vCPUs (AMD EPYC).", "pydefect, finite-size charge corrections, 30 runs: 2 to 9 s each on 4 vCPUs, summing to 92 s.", "Its runs, timed or not, include those on the perfect crystal, and the semilocal search for the defect's structures."]}}